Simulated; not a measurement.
{"formula": "CaLaAgTe2Se", "space_group": "Cmcm", "property": "lattice thermal conductivity", "of": {"temperature_K": 600}, "method": {"name": "the phonons' Boltzmann equation with three-phonon, four-phonon and isotope scattering, and wave-like tunnelling between branches, on forces from r²SCAN+rVV10", "program": "The DFT code, phono3py 4.13 and FourPhonon 1.3, with our own scripts for the force constants", "known_error": "In our tests near 300 K, some in PBEsol, crystals that were too anharmonic for this method or had imaginary modes came out at 0.3 to 4 times the measured value."}, "notes": ["The crystal is taken as perfectly ordered, and any mixing of its elements on one kind of site, as in a solid solution, would usually lower the conductivity, and greatly if their masses differ widely.", "Wavevectors q are in the reciprocal axes of the conventional cell. After ≡ comes the shortest equivalent one.", "The values leave out spin–orbit coupling.", "The remaining notes are on the crystal's structure and ground state.", "r²SCAN+rVV10 puts Cu's and Ag's filled d levels too high, so such a compound's gap is typically 0.6 to 1.1 eV too narrow, and can close.", "With spin–orbit coupling a gap in r²SCAN+rVV10 is usually too narrow, so it needn't be nearer the real one than the gap without."], "caution": "Some of these results are doubtful; see the notes after them.", "values": {"conductivity_W_per_m_K": null}, "structure": {"cell": {"a": 4.375, "b": 14.317, "c": 11.137}, "sites": [["Ag", "4c", 0, 0.4805, 0.25], ["Ca", "4c", 0, 0.7383, 0.25], ["La", "4a", 0, 0, 0], ["Te", "8f", 0, 0.3463, 0.0699], ["Se", "4c", 0, 0.0917, 0.25]], "relaxed_in": "r²SCAN+rVV10", "starting_structure": "a calculated one from the Open Quantum Materials Database"}, "ground_state": {"method": "r²SCAN+rVV10", "program": "dft", "energy_above_hull_meV_per_atom": 99, "magnetic_order": "none"}, "notes_on_the_results": {"notes": ["The conductivity isn't settled, since in displacements as large as thermal motion's at 600 K the cubic forces are 30.9% of the harmonic ones, and we trust force constants of the lattice at rest only up to 30%. The fitted force constants give no imaginary phonon.", "Its phonons' widths are on average 9.5% of their frequencies, where we trust this perturbation theory only up to 8%. The solution itself came to 0.50 W/(m K), as a mean over directions. That and the figures below may be far off, and count as no values. In our tests, crystals that were too anharmonic mostly came out at 0.4 to 0.9 times their measured conductivities, but CuI at 4 times. The force constants were fitted to the forces in 118 randomly displaced supercells, with Born charges found by perturbation theory with r²SCAN.", "By direction, the solution came to 0.67 W/(m K) along a, 0.42 along b and 0.41 along c.", "The heat capacity is 1.42 MJ/(m³ K). In displacements as large as classical thermal motion's, the cubic forces are 31% of the harmonic ones. The strongest bonds set that figure, which says little of a loosely held atom. Over all the modes, most of which carry little heat, the phonons' widths are on average 9.5% of their frequencies. Four-phonon collisions make 24% of the scattering of those that carry the heat.", "Half of the heat is carried by phonons below 36 cm⁻¹, and nine tenths below 109, in a spectrum that reaches 194. Half is carried by free paths of over 3.8 nm, in modes that hold 1.3% of the heat capacity. Half is carried by phonons that are faster than 1.6 km/s, and half by those that live longer than 2.3 ps. These medians follow whichever modes still carry the heat, so more scattering can raise them.", "By frequency, in steps of 20 cm⁻¹ from zero, the shares of the heat are 29, 28, 20, 6, 6, 3, 3 and 2%, with 3% above 160. By branch, counted from the lowest at each wavevector, the first 6 carry 14, 29, 18, 7, 5 and 2%, and the other 30 together 26%.", "These are the 8 modes with the largest shares of the heat on this mesh of 750 wavevectors, each with its number of equivalent wavevectors, its frequency, speed and lifetime, and their joint share: branch 2 at q = (1/15, 1/5, 0), ×4, 13 cm⁻¹, 1.9 km/s, 68 ps, 7.5%; branch 3 at q = (0, 1/5, 0), ×2, 17 cm⁻¹, 3.5 km/s, 21 ps, 4.3%; branch 3 at q = (1/15, 0, 0), ×2, 18 cm⁻¹, 3.6 km/s, 12 ps, 2.9%; branch 2 at q = (0, 0, 1/5), ×2, 11 cm⁻¹, 1.9 km/s, 19 ps, 1.5%; branch 3 at q = (1/15, 1/5, 0), ×4, 25 cm⁻¹, 3.5 km/s, 3.5 ps, 1.4%; branch 2 at q = (1/15, 1/5, 1/5), ×8, 17 cm⁻¹, 1.6 km/s, 7.8 ps, 1.3%; branch 1 at q = (1/15, 1/5, 1/5), ×8, 16 cm⁻¹, 1.7 km/s, 7.3 ps, 1.3%; branch 2 at q = (0, 1/5, 0), ×2, 10 cm⁻¹, 2.1 km/s, 16 ps, 1.2%. The modes nearest Γ also stand for the longer waves that the mesh misses, so their shares, and those of the lowest frequencies, depend on the mesh. The four-phonon rates are sampled at random, so the lifetime and share of a mode that is scattered mostly that way can be far off.", "It would be 37% higher without four-phonon scattering, the same with one isotope of each element, and 4% lower by relaxation times, which treat every collision as resisting the flow. Tunnelling between modes gives 37% of it, or 0.18 W/(m K), which is left out of the shares of the heat above. Our own correction for the longest sound waves, which phono3py's mesh samples poorly, gives 7% of the conductivity. In grains of 100 nm, whose walls scatter every phonon, it is 0.46 W/(m K), or 92% as much. That includes 0.18 W/(m K) of tunnelling, which was calculated again with the walls' scattering added to the modes' widths. Of the heat in those grains, tunnelling aside, half is carried below 39 cm⁻¹ and nine tenths below 117, and the lowest three branches carry 55%. With tunnelling, the conductivity within such a grain is 0.61 W/(m K) along a, 0.37 along b and 0.40 along c. Tunnelling isn't calculated again for the mean values without four-phonon scattering and with one isotope of each element, but is held at 0.18 W/(m K).", "By the fitted force constants, the lowest optical mode at Γ is 41 cm⁻¹, with 45% of its kinetic energy on Te, 34% on La and 14% on Ca; and the lowest mode of the waves that double the cell, at the zone-boundary point q = (1, 0, 0) ≡ (0, 1, 0), is 2 cm⁻¹, moving the atoms mostly along c, with 53% of its kinetic energy on Te, 23% on La and 15% on Ca. Under 40 cm⁻¹ the fit can be off by tens of cm⁻¹, and can hide a weak instability. A mode can be low because its atoms are heavy, so these shares needn't show which atom is held most loosely.", "At 600 K its phonons are strongly damped. Heat then also shifts their frequencies, which is left out, and can change the value by a third or more.", "In its harmonic spectrum, by frozen waves, a mode at Γ or on the zone's boundary is too soft, beside the calculation's noise, to be sure of its frequency or that it's real."]}, "run_times": {"this_property": ["Drawing of randomly displaced supercells: 1 s on 4 vCPUs (AMD EPYC).", "r²SCAN+rVV10 single point, 122 runs: from 7 s (36 atoms, 2×2×2 k-mesh) to 79 s (60 atoms, 2×2×2 k-mesh) on 16 vCPUs, summing to 52 min.", "r²SCAN DFPT permittivity and Born charges with their ground state (12 atoms, 80 k-points, further k-points of its own for the field's response): 37 s on 16 vCPUs (AMD EPYC).", "phono3py and FourPhonon, phonon Boltzmann transport with three-phonon scattering and randomly sampled four-phonon processes, after a fit of force constants to given forces (12 atoms, 750 three-phonon q-points): 2.2 min on 16 vCPUs (AMD EPYC).", "Together these used 15 vCPU-hours."]}}